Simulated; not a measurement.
{"formula": "YBO2Te", "space_group": "Cmc2_1", "property": "refractive index and optical absorption", "method": {"name": "r²SCAN by independent particles, moved to HSE06's gap, without excitons, local fields, phonons or spin–orbit coupling", "program": "dft", "known_error": "In our tests on 54 crystals with direct gaps over 1.2 eV, it missed the refractive index measured below the gap by 3% on average, while Abbe numbers were about a quarter too high, and absorption near the edge was often only half the measured."}, "notes": ["If p, d or f levels of Te form a band edge, spin–orbit coupling mixes them, which can brighten a weak or forbidden transition, though not one that parity forbids, and can shrink the spread between polarisations.", "The onsets share the error of HSE06's gap. In our tests on 150 semiconductors to which it gave 1 to 4 eV, HSE06 missed the measured gap by 0.3 eV on average, and was up to about 1 eV too narrow in ionic ones.", "Coordinates of k are in the reciprocal axes of the conventional cell.", "The remaining notes are on the crystal's structure and ground state.", "The gap in r²SCAN is typically 20 to 30% too narrow, by our tests."], "caution": "Some of these results are doubtful; see the notes after them.", "values": {"refractive_index_at_long_wavelengths": 2.18, "electronic_permittivity": 4.73, "refractive_index_at_589_nm": 2.34, "refractive_index_at_589_nm_by_polarisation": {"along a": 2.66, "along b": 2.11, "along c": 2.19}, "birefringence_at_long_wavelengths": 0.369, "birefringence_at_589_nm": 0.546, "abbe_number": null, "onset_of_direct_absorption_at_1_per_μm_eV": 2.82, "onset_above_band_gap_eV": 0.75, "onset_of_direct_absorption_at_10_per_μm_eV": 3.25, "direct_absorption_at_589_nm_per_μm": 0, "efficiency_of_an_ideal_solar_cell_0.5_μm_thick_by_direct_absorption_percent": 4.7}, "structure": {"cell": {"a": 6.101, "b": 16.483, "c": 4.229}, "sites": [["Y", "4a", 0, 0.1783, 0], ["B", "4a", 0, 0.0403, 0.4151], ["O", "4a", 0, 0.0308, 0.0871], ["O", "4a", 0, 0.1164, 0.5153], ["Te", "4a", 0, 0.3227, 0.5057]], "relaxed_in": "r²SCAN", "starting_structure": "a guess, made by putting other elements into another crystal's structure, and relaxing or resizing it with learned potentials"}, "ground_state": {"method": "r²SCAN", "program": "dft", "energy_above_hull_meV_per_atom": 0, "magnetic_order": "none"}, "notes_on_the_results": {"notes": ["Every transition is moved up by 0.46 eV, which makes the least direct gap 2.70 eV, as in HSE06. The band gap in HSE06 is 2.07 eV, and without phonons nothing is absorbed between the two.", "The transition across r²SCAN's least direct gap, at the zone-boundary point k = (0, 1, 0), is forbidden or nearly so: its Kane energy 2|p|²/m is under 0.01 eV. The first transition at that point whose mean Kane energy is 1 eV or more lies 0.11 eV higher.", "Some polarisation reaches 1 per μm at 2.80 eV, and at 3.43 eV all of them do, a spread of 0.63 eV. By axis, it is first reached at 2.80 eV along a, 3.43 eV along b and 3.31 eV along c.", "Up to 10 eV, the mean ε₂, smoothed, has peaks of 4.5 at 3.6 eV, 5.4 at 4.9 eV and 5.0 at 6.6 eV.", "The mean index rises by 0.1656 from 656 to 486 nm, for an Abbe number of 8.1, which doesn't count, since the crystal absorbs at or near those wavelengths.", "Sunlight (AM1.5G) offers 13.1 mA/cm² above the band gap of 2.07 eV, of which a film 500 nm thick on a mirror, with no reflection at its front, absorbs 3.0 by direct transitions. With only the radiative loss of a perfect absorber with that gap, a film's efficiency would be 4.7%. With so indirect a gap a real film also absorbs with a phonon's help, as silicon does, and could be far more efficient.", "Spin–orbit coupling, which is left out, narrows the least direct gap by 0.08 eV, and may move the onsets by as much."]}, "run_times": {"this_property": ["HSE06 single point with band energies (10 atoms, 48 k-points, bands at 3 k-points): 23 s on 16 vCPUs (AMD EPYC).", "r²SCAN single point with independent-particle optics, 2 runs (10 atoms, 105 k-points): 18 s (1 k-point for the optics, 27 empty bands) and 3.5 min (51 empty bands) on 4 vCPUs (AMD EPYC).", "Together these used 21 vCPU-minutes."]}}